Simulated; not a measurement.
{"material": "amorphous P₀.₇Sc₀.₃O₂.₂ on InGaP₂", "family": "amorphous insulators on silicon, germanium and other cubic channels", "design": {"channel": "InGaP2", "host": "P", "guest": "Sc", "share": 0.3, "nitrogen": 0}, "what": "one periodic stack of amorphous P₀.₇Sc₀.₃O₂.₂ and InGaP₂(001), with two interfaces", "formula": "Ga24In24Sc13O109P71", "method": "A stack is periodic, with two abrupt interfaces on InGaP₂(001), and has no native oxide, interlayer, hydrogen or fixed charge. Both of the channel's faces end in Ga and In. The insulator has just enough extra anions to take the electrons of the faces' cut bonds. The channel is an unstrained, ordered cell of eight atoms, and not a random alloy. The insulator was melted and quenched between the faces by the learned potential PET-MAD, with every mass set to 25 u, under restraints that keep the channel whole, its back bonds free of anions, the anions apart and the film unpolarised. Then r²SCAN relaxed it for up to about eight steps at one k-point, with the channel's inner planes held, and lined up the two sides by the potentials at their atoms. The insulator's edges are medians over 5 cells of the glass alone, which PET-MAD quenched and r²SCAN relaxed. They are from PBE0 with 1/ε∞ of exact exchange, in one snapshot of PET-MAD's zero-point and 300 K vibrations. The channel's edges are HSE06's at r²SCAN's lattice, with the valence edge raised as spin–orbit coupling raises r²SCAN's. The code is our DFT code, but for the channel's lattice and spin–orbit shift and the glass's ε∞, which are VASP's.", "check_against_measurements": {"summary": "This method failed its check, against internal photoemission from one group on 12 channels and photoemission from seven groups on silicon. Between channels, a change in the insulator's conduction edge over the channel's valence edge was 0.68 eV off (root mean square), where 0.5 was allowed and predicting no change gives 0.70. A change of insulator was 0.69 eV off for electrons, against 0.64, and 0.87 for holes, against 0.92. Without silica, both were about twice as far off as predicting no change. Against internal photoemission, the conduction edges of insulators other than silica lay 0.5 eV too low on silicon, on average, and 0.5 eV too high on germanium. Barriers for holes were 0.7 eV too high on average, and Al₂O₃'s and HfO₂'s on silicon 0.9 to 2.3 eV too high. Nine of the alloy channels weren't compared, SiGe among them. The channel's gap, which the barrier for electrons subtracts, is unchecked, as are the density, the permittivity and the bonds.", "properties": {}}, "caveats": ["The potential feels no long-range field, and it sets where the ions near the interface end up, and so the interface's dipole. Melting eight pairs again in r²SCAN moved their mean barriers by up to 0.7 eV, and the standard errors leave that out.", "A stack has a gap if r²SCAN gives it over 0.3 eV at its one k-point. The others are averaged in, and the mean is unsound if they are the majority.", "By our own rule, a cell is partly crystallised if its cations' strongest Bragg peak is over half a perfect crystal's. Glassy ones have 0.15 to 0.4 of it, and some lie between.", "The hybrid's gaps of these glasses can miss those of real films by about 2 eV either way. Silica's is 9.9 eV against a measured 8.9 (Afanas'ev and Stesmans, 2000)."], "this_stack": {"electron_barrier_ev": 3.448, "hole_barrier_ev": 3.887, "r2scan_gap_at_one_k_point_ev": 2.092}, "mean_of_all_stacks": {"electron_barrier_ev": 3.715, "hole_barrier_ev": 3.619, "percent_with_a_gap": 80.0}, "partly_crystallised": false, "strongest_bragg_peak_of_the_cations": 0.184, "mean_atom_of_the_channel_faces": {"bonds_to_insulator_anions": 2.25, "bonds_to_insulator_cations": 0.062, "bonds_along_the_face": 0.0, "share_with_under_four_bonds": 0.0}, "largest_force_left_ev_angstrom": 0.103, "quench_ps": 13.8, "structure_from_learned_potential": {"lattice_angstrom": [[11.355, 0.0, 0.0], [0.0, 11.355, 0.0], [0.0, 0.0, 39.872]], "sites_fractional": [["Ga", 0.0162, 0.0199, 0.3609], ["In", 0.2552, 0.2576, 0.3523], ["Ga", 0.0253, 0.5256, 0.3495], ["In", 0.2561, 0.7583, 0.3577], ["Ga", 0.4995, 0.9646, 0.3508], ["In", 0.7339, 0.2472, 0.3567], ["Ga", 0.4602, 0.5075, 0.3548], ["In", 0.7708, 0.746, 0.3612], ["P", 0.114, 0.3734, 0.3174], ["P", 0.3899, 0.1172, 0.3218], ["P", 0.1149, 0.883, 0.3238], ["P", 0.377, 0.6377, 0.3163], ["P", 0.6035, 0.3828, 0.3229], ["P", 0.8844, 0.1274, 0.3235], ["P", 0.6285, 0.8529, 0.3188], ["P", 0.8948, 0.6379, 0.3176], ["Ga", 0.9966, 0.2483, 0.2846], ["In", 0.2499, 0.0008, 0.2851], ["Ga", 0.005, 0.7593, 0.2838], ["In", 0.2493, 0.4997, 0.2832], ["Ga", 0.5, 0.2508, 0.2855], ["In", 0.7521, 0.9982, 0.2861], ["Ga", 0.5034, 0.7502, 0.2829], ["In", 0.7515, 0.5024, 0.2863], ["P", 0.1144, 0.125, 0.2492], ["P", 0.3856, 0.375, 0.2492], ["P", 0.1144, 0.625, 0.2492], ["P", 0.3856, 0.875, 0.2492], ["P", 0.6144, 0.125, 0.2492], ["P", 0.8856, 0.375, 0.2492], ["P", 0.6144, 0.625, 0.2492], ["P", 0.8856, 0.875, 0.2492], ["Ga", 0.0, 0.0, 0.2136], ["In", 0.25, 0.25, 0.2136], ["Ga", 0.0, 0.5, 0.2136], ["In", 0.25, 0.75, 0.2136], ["Ga", 0.5, 0.0, 0.2136], ["In", 0.75, 0.25, 0.2136], ["Ga", 0.5, 0.5, 0.2136], ["In", 0.75, 0.75, 0.2136], ["P", 0.1144, 0.375, 0.178], ["P", 0.3856, 0.125, 0.178], ["P", 0.1144, 0.875, 0.178], ["P", 0.3856, 0.625, 0.178], ["P", 0.6144, 0.375, 0.178], ["P", 0.8856, 0.125, 0.178], ["P", 0.6144, 0.875, 0.178], ["P", 0.8856, 0.625, 0.178], ["Ga", 0.0, 0.25, 0.1424], ["In", 0.25, 0.0, 0.1424], ["Ga", 0.0, 0.75, 0.1424], ["In", 0.25, 0.5, 0.1424], ["Ga", 0.5, 0.25, 0.1424], ["In", 0.75, 0.0, 0.1424], ["Ga", 0.5, 0.75, 0.1424], ["In", 0.75, 0.5, 0.1424], ["P", 0.1144, 0.125, 0.1068], ["P", 0.3856, 0.375, 0.1068], ["P", 0.1144, 0.625, 0.1068], ["P", 0.3856, 0.875, 0.1068], ["P", 0.6144, 0.125, 0.1068], ["P", 0.8856, 0.375, 0.1068], ["P", 0.6144, 0.625, 0.1068], ["P", 0.8856, 0.875, 0.1068], ["Ga", 0.0024, 0.9978, 0.0725], ["In", 0.2569, 0.2444, 0.0693], ["Ga", 0.0105, 0.4943, 0.0708], ["In", 0.2584, 0.7418, 0.0716], ["Ga", 0.5086, 0.99, 0.0711], ["In", 0.7587, 0.2436, 0.0703], ["Ga", 0.5089, 0.4905, 0.0737], ["In", 0.7568, 0.75, 0.0692], ["P", 0.1186, 0.3688, 0.0343], ["P", 0.3957, 0.1084, 0.0358], ["P", 0.1254, 0.8791, 0.0389], ["P", 0.3929, 0.6046, 0.0391], ["P", 0.621, 0.3731, 0.0368], ["P", 0.8987, 0.1188, 0.0356], ["P", 0.6235, 0.8756, 0.0324], ["P", 0.9069, 0.6258, 0.0334], ["Ga", 0.0284, 0.2116, 0.9944], ["In", 0.245, 0.0032, 0.9989], ["Ga", 0.043, 0.7469, 0.0016], ["In", 0.2593, 0.4877, 0.999], ["Ga", 0.5276, 0.2201, 0.0039], ["In", 0.7527, 0.0257, 0.9961], ["Ga", 0.5185, 0.7186, 0.0062], ["In", 0.7469, 0.5135, 0.0045], ["O", 0.1829, 0.1248, 0.434], ["O", 0.5399, 0.3944, 0.6555], ["O", 0.6545, 0.1639, 0.9846], ["O", 0.7622, 0.5358, 0.8968], ["O", 0.2712, 0.0779, 0.5261], ["Sc", 0.4225, 0.7532, 0.4191], ["O", 0.2523, 0.103, 0.7355], ["O", 0.9908, 0.2412, 0.4256], ["O", 0.4225, 0.2185, 0.7106], ["O", 0.8666, 0.0999, 0.8986], ["O", 0.8815, 0.3123, 0.6446], ["O", 0.6038, 0.2356, 0.6142], ["O", 0.8178, 0.867, 0.8359], ["O", 0.8595, 0.4716, 0.434], ["O", 0.1858, 0.3681, 0.811], ["O", 0.5592, 0.4348, 0.9447], ["O", 0.009, 0.9449, 0.4028], ["O", 0.5206, 0.4136, 0.5904], ["O", 0.7965, 0.4489, 0.5196], ["P", 0.3328, 0.1814, 0.5427], ["O", 0.9179, 0.7446, 0.3931], ["P", 0.461, 0.333, 0.8681], ["O", 0.4602, 0.658, 0.828], ["O", 0.8224, 0.0064, 0.5181], ["O", 0.4073, 0.7362, 0.9715], ["O", 0.088, 0.7877, 0.903], ["Sc", 0.5926, 0.3013, 0.6954], ["P", 0.5193, 0.7681, 0.4822], ["P", 0.8174, 0.2807, 0.6786], ["P", 0.7505, 0.87, 0.9196], ["O", 0.9237, 0.1307, 0.9609], ["O", 0.3673, 0.9743, 0.8212], ["O", 0.6942, 0.9294, 0.8878], ["O", 0.7012, 0.3344, 0.4725], ["O", 0.6643, 0.2812, 0.5324], ["P", 0.3672, 0.1885, 0.7428], ["P", 0.9577, 0.8328, 0.4191], ["P", 0.5665, 0.6461, 0.8544], ["O", 0.4325, 0.3167, 0.907], ["O", 0.5774, 0.4663, 0.5086], ["P", 0.4422, 0.3717, 0.9441], ["O", 0.4349, 0.2667, 0.9676], ["O", 0.9142, 0.3792, 0.9129], ["O", 0.6147, 0.9709, 0.8327], ["O", 0.4338, 0.2332, 0.5222], ["O", 0.9237, 0.4579, 0.5959], ["O", 0.5183, 0.6544, 0.4586], ["O", 0.6022, 0.3062, 0.7466], ["O", 0.1834, 0.325, 0.4055], ["O", 0.4523, 0.8568, 0.4602], ["O", 0.0778, 0.31, 0.7574], ["P", 0.0423, 0.343, 0.9267], ["Sc", 0.9373, 0.2126, 0.7462], ["O", 0.7178, 0.4281, 0.6198], ["O", 0.2857, 0.7757, 0.8086], ["P", 0.8659, 0.5098, 0.9193], ["O", 0.9173, 0.2168, 0.5211], ["O", 0.7471, 0.95, 0.949], ["O", 0.8292, 0.2723, 0.5839], ["O", 0.1662, 0.1484, 0.9833], ["O", 0.7675, 0.9297, 0.3817], ["O", 0.7309, 0.5861, 0.389], ["O", 0.2979, 0.3053, 0.7578], ["O", 0.8108, 0.3937, 0.8426], ["O", 0.0608, 0.7601, 0.4375], ["O", 0.6542, 0.9893, 0.4337], ["Sc", 0.1839, 0.071, 0.4827], ["P", 0.3225, 0.6673, 0.8306], ["O", 0.9899, 0.8151, 0.9615], ["P", 0.901, 0.1021, 0.5025], ["O", 0.3913, 0.4265, 0.8526], ["O", 0.2735, 0.5641, 0.8092], ["O", 0.4548, 0.7198, 0.5133], ["O", 0.455, 0.2088, 0.8539], ["O", 0.8725, 0.8607, 0.447], ["O", 0.2397, 0.2887, 0.5469], ["O", 0.7724, 0.1419, 0.402], ["O", 0.022, 0.0477, 0.4952], ["O", 0.3394, 0.4537, 0.9524], ["O", 0.8058, 0.2801, 0.7702], ["Sc", 0.5044, 0.0941, 0.8187], ["P", 0.1951, 0.3584, 0.5138], ["P", 0.6735, 0.2816, 0.7777], ["O", 0.0327, 0.3487, 0.9648], ["O", 0.2397, 0.8706, 0.9605], ["P", 0.6873, 0.4202, 0.8385], ["O", 0.1032, 0.529, 0.8489], ["O", 0.3542, 0.3983, 0.3707], ["O", 0.2775, 0.6765, 0.8649], ["P", 0.2779, 0.7416, 0.9607], ["O", 0.5944, 0.0688, 0.3763], ["O", 0.0545, 0.2101, 0.9152], ["O", 0.1853, 0.1604, 0.7925], ["Sc", 0.7514, 0.9425, 0.4749], ["O", 0.4307, 0.8463, 0.375], ["Sc", 0.259, 0.4984, 0.4033], ["O", 0.0407, 0.9906, 0.9248], ["O", 0.2876, 0.4531, 0.5041], ["O", 0.6439, 0.1719, 0.7971], ["O", 0.6511, 0.5579, 0.8368], ["O", 0.6253, 0.7657, 0.8517], ["O", 0.4294, 0.1357, 0.7717], ["O", 0.7594, 0.3866, 0.695], ["O", 0.1819, 0.2645, 0.487], ["O", 0.6909, 0.7548, 0.9247], ["O", 0.2055, 0.9429, 0.7791], ["O", 0.1347, 0.4205, 0.9119], ["P", 0.7011, 0.8893, 0.8491], ["P", 0.1668, 0.0603, 0.7642], ["O", 0.7291, 0.3642, 0.3981], ["O", 0.2608, 0.6702, 0.9295], ["Sc", 0.9226, 0.3697, 0.5456], ["P", 0.839, 0.3685, 0.6094], ["P", 0.1406, 0.5103, 0.8136], ["O", 0.1527, 0.5887, 0.3739], ["O", 0.7165, 0.1913, 0.6758], ["P", 0.6852, 0.3825, 0.508], ["O", 0.4091, 0.5949, 0.3945], ["O", 0.384, 0.1582, 0.5772], ["P", 0.1952, 0.7899, 0.4435], ["P", 0.1826, 0.2941, 0.7793], ["O", 0.9039, 0.4513, 0.3724], ["O", 0.9197, 0.2278, 0.6989], ["O", 0.6022, 0.3645, 0.8658], ["O", 0.6275, 0.6318, 0.9833], ["O", 0.5289, 0.6127, 0.8886], ["Sc", 0.6373, 0.5889, 0.9324], ["Sc", 0.8202, 0.2791, 0.4402], ["O", 0.2474, 0.8279, 0.4089], ["O", 0.4157, 0.8732, 0.7644], ["P", 0.3377, 0.8935, 0.7926], ["O", 0.8349, 0.1224, 0.4684], ["O", 0.0416, 0.0605, 0.7536], ["O", 0.0707, 0.5365, 0.7841], ["P", 0.6985, 0.0265, 0.3996], ["O", 0.8074, 0.5133, 0.9544], ["P", 0.0074, 0.855, 0.925], ["P", 0.5875, 0.3667, 0.6205], ["P", 0.8075, 0.4802, 0.3993], ["O", 0.2617, 0.6725, 0.4492], ["O", 0.1921, 0.6735, 0.9875], ["Sc", 0.1386, 0.6068, 0.8964], ["Sc", 0.4359, 0.5514, 0.498], ["P", 0.1122, 0.2109, 0.4135], ["O", 0.0812, 0.4154, 0.5255], ["O", 0.1076, 0.1513, 0.3765], ["O", 0.2042, 0.8862, 0.4691], ["O", 0.9703, 0.5912, 0.9165], ["O", 0.6386, 0.3891, 0.8021], ["O", 0.6413, 0.8154, 0.4905], ["P", 0.9572, 0.1082, 0.9242], ["O", 0.8815, 0.8465, 0.9082], ["Sc", 0.5384, 0.2512, 0.5654]]}, "structure_after_r2scan": {"lattice_angstrom": [[11.355, 0.0, 0.0], [0.0, 11.355, 0.0], [0.0, 0.0, 39.872]], "sites_fractional": [["Ga", 0.0093, 0.0165, 0.3605], ["In", 0.2492, 0.2564, 0.3533], ["Ga", 0.0177, 0.5243, 0.3492], ["In", 0.2495, 0.7515, 0.3573], ["Ga", 0.4897, 0.9631, 0.351], ["In", 0.7245, 0.2393, 0.3567], ["Ga", 0.4528, 0.5043, 0.3553], ["In", 0.7565, 0.7383, 0.3605], ["P", 0.109, 0.3713, 0.3177], ["P", 0.3835, 0.1169, 0.322], ["P", 0.1097, 0.8798, 0.3238], ["P", 0.3744, 0.6352, 0.3161], ["P", 0.598, 0.3792, 0.3232], ["P", 0.8795, 0.1263, 0.3235], ["P", 0.6201, 0.8514, 0.3187], ["P", 0.8881, 0.6368, 0.317], ["Ga", 0.9942, 0.246, 0.2846], ["In", 0.2462, 0.9977, 0.2854], ["Ga", 0.0024, 0.7569, 0.2838], ["In", 0.246, 0.4961, 0.2836], ["Ga", 0.4967, 0.2483, 0.2855], ["In", 0.7491, 0.9953, 0.2863], ["Ga", 0.4995, 0.7472, 0.2824], ["In", 0.7477, 0.4977, 0.2866], ["P", 0.1144, 0.125, 0.2492], ["P", 0.3856, 0.375, 0.2492], ["P", 0.1144, 0.625, 0.2492], ["P", 0.3856, 0.875, 0.2492], ["P", 0.6144, 0.125, 0.2492], ["P", 0.8856, 0.375, 0.2492], ["P", 0.6144, 0.625, 0.2492], ["P", 0.8856, 0.875, 0.2492], ["Ga", 0.0, 0.0, 0.2136], ["In", 0.25, 0.25, 0.2136], ["Ga", 0.0, 0.5, 0.2136], ["In", 0.25, 0.75, 0.2136], ["Ga", 0.5, 0.0, 0.2136], ["In", 0.75, 0.25, 0.2136], ["Ga", 0.5, 0.5, 0.2136], ["In", 0.75, 0.75, 0.2136], ["P", 0.1144, 0.375, 0.178], ["P", 0.3856, 0.125, 0.178], ["P", 0.1144, 0.875, 0.178], ["P", 0.3856, 0.625, 0.178], ["P", 0.6144, 0.375, 0.178], ["P", 0.8856, 0.125, 0.178], ["P", 0.6144, 0.875, 0.178], ["P", 0.8856, 0.625, 0.178], ["Ga", 0.0, 0.25, 0.1424], ["In", 0.25, 0.0, 0.1424], ["Ga", 0.0, 0.75, 0.1424], ["In", 0.25, 0.5, 0.1424], ["Ga", 0.5, 0.25, 0.1424], ["In", 0.75, 0.0, 0.1424], ["Ga", 0.5, 0.75, 0.1424], ["In", 0.75, 0.5, 0.1424], ["P", 0.1144, 0.125, 0.1068], ["P", 0.3856, 0.375, 0.1068], ["P", 0.1144, 0.625, 0.1068], ["P", 0.3856, 0.875, 0.1068], ["P", 0.6144, 0.125, 0.1068], ["P", 0.8856, 0.375, 0.1068], ["P", 0.6144, 0.625, 0.1068], ["P", 0.8856, 0.875, 0.1068], ["Ga", 0.9961, 0.0042, 0.0724], ["In", 0.25, 0.2502, 0.0696], ["Ga", 0.0035, 0.4998, 0.071], ["In", 0.2515, 0.7485, 0.0719], ["Ga", 0.5009, 0.9972, 0.0714], ["In", 0.7558, 0.2463, 0.0703], ["Ga", 0.5032, 0.4956, 0.0737], ["In", 0.7515, 0.754, 0.0697], ["P", 0.1075, 0.3727, 0.0341], ["P", 0.3873, 0.1172, 0.0354], ["P", 0.1207, 0.8882, 0.039], ["P", 0.3805, 0.6067, 0.0395], ["P", 0.6161, 0.3783, 0.0373], ["P", 0.8947, 0.1243, 0.034], ["P", 0.6117, 0.877, 0.0334], ["P", 0.9016, 0.634, 0.0331], ["Ga", 0.0222, 0.2308, 0.992], ["In", 0.2339, 0.0169, 0.9984], ["Ga", 0.0315, 0.7621, 0.0015], ["In", 0.2399, 0.4996, 0.9994], ["Ga", 0.5176, 0.2343, 0.004], ["In", 0.7332, 0.0307, 0.0002], ["Ga", 0.503, 0.7236, 0.0072], ["In", 0.7383, 0.5227, 0.0056], ["O", 0.1733, 0.1175, 0.4337], ["O", 0.5021, 0.3751, 0.6501], ["O", 0.6387, 0.1668, 0.9848], ["O", 0.7529, 0.5705, 0.8976], ["O", 0.2467, 0.0526, 0.5266], ["Sc", 0.4114, 0.75, 0.4189], ["O", 0.2118, 0.1388, 0.7387], ["O", 0.9814, 0.2333, 0.4252], ["O", 0.3805, 0.2515, 0.7124], ["O", 0.8477, 0.1253, 0.8973], ["O", 0.8435, 0.3112, 0.6463], ["O", 0.585, 0.209, 0.6138], ["O", 0.7904, 0.9403, 0.8378], ["O", 0.8498, 0.4638, 0.4346], ["O", 0.1565, 0.4092, 0.8133], ["O", 0.5288, 0.4631, 0.9395], ["O", 0.9949, 0.9438, 0.4026], ["O", 0.4911, 0.372, 0.5849], ["O", 0.7819, 0.4269, 0.5214], ["P", 0.317, 0.1503, 0.5428], ["O", 0.9078, 0.7445, 0.39], ["P", 0.4278, 0.371, 0.8697], ["O", 0.4372, 0.7056, 0.83], ["O", 0.8068, 0.9893, 0.517], ["O", 0.3952, 0.7425, 0.9715], ["O", 0.0713, 0.8134, 0.9042], ["Sc", 0.5519, 0.3215, 0.6955], ["P", 0.5036, 0.7501, 0.4834], ["P", 0.778, 0.3011, 0.681], ["P", 0.7373, 0.8909, 0.9237], ["O", 0.9094, 0.17, 0.9588], ["O", 0.3397, 0.0061, 0.822], ["O", 0.6659, 0.9386, 0.8927], ["O", 0.6889, 0.3235, 0.4721], ["O", 0.649, 0.2569, 0.5309], ["P", 0.3268, 0.2244, 0.7452], ["P", 0.9431, 0.8295, 0.4173], ["P", 0.5488, 0.6897, 0.8546], ["O", 0.4033, 0.3289, 0.9069], ["O", 0.5635, 0.4466, 0.5097], ["P", 0.419, 0.39, 0.9435], ["O", 0.428, 0.288, 0.9677], ["O", 0.901, 0.4051, 0.912], ["O", 0.5738, 0.0105, 0.8422], ["O", 0.4203, 0.1936, 0.5215], ["O", 0.8922, 0.4469, 0.596], ["O", 0.4985, 0.6372, 0.4599], ["O", 0.5647, 0.3391, 0.7473], ["O", 0.1751, 0.3201, 0.4061], ["O", 0.4355, 0.8408, 0.4624], ["O", 0.0377, 0.3472, 0.7617], ["P", 0.0327, 0.3675, 0.9233], ["Sc", 0.8985, 0.2473, 0.751], ["O", 0.6822, 0.41, 0.6156], ["O", 0.2593, 0.8093, 0.8076], ["P", 0.8521, 0.5335, 0.9206], ["O", 0.9031, 0.1972, 0.5225], ["O", 0.7482, 0.9823, 0.9499], ["O", 0.8119, 0.2531, 0.5856], ["O", 0.1538, 0.1569, 0.9798], ["O", 0.749, 0.9236, 0.3813], ["O", 0.7227, 0.5789, 0.3894], ["O", 0.2584, 0.3418, 0.7595], ["O", 0.7746, 0.4227, 0.8417], ["O", 0.0448, 0.755, 0.4353], ["O", 0.6373, 0.9836, 0.4335], ["Sc", 0.1676, 0.0559, 0.4816], ["P", 0.2991, 0.7085, 0.8319], ["O", 0.9752, 0.8408, 0.9626], ["P", 0.8852, 0.0866, 0.502], ["O", 0.3651, 0.4783, 0.8601], ["O", 0.2544, 0.6001, 0.8117], ["O", 0.4431, 0.7021, 0.5152], ["O", 0.4133, 0.2596, 0.8489], ["O", 0.8541, 0.8521, 0.4446], ["O", 0.2328, 0.2639, 0.5481], ["O", 0.7621, 0.1344, 0.4023], ["O", 0.0049, 0.0329, 0.4932], ["O", 0.3106, 0.4624, 0.9522], ["O", 0.7667, 0.3241, 0.7721], ["Sc", 0.4719, 0.129, 0.8203], ["P", 0.1841, 0.3368, 0.5162], ["P", 0.6343, 0.3145, 0.7786], ["O", 0.0377, 0.373, 0.9613], ["O", 0.231, 0.8827, 0.9605], ["P", 0.6509, 0.4504, 0.8395], ["O", 0.0733, 0.5773, 0.8482], ["O", 0.3478, 0.3962, 0.3716], ["O", 0.2519, 0.722, 0.8657], ["P", 0.2661, 0.7534, 0.9609], ["O", 0.5828, 0.0692, 0.3763], ["O", 0.0381, 0.2344, 0.9112], ["O", 0.1491, 0.1993, 0.796], ["Sc", 0.7331, 0.928, 0.4739], ["O", 0.4238, 0.844, 0.3757], ["Sc", 0.2486, 0.4975, 0.404], ["O", 0.0177, 0.0156, 0.9249], ["O", 0.2764, 0.4317, 0.5066], ["O", 0.611, 0.1989, 0.7961], ["O", 0.6169, 0.5874, 0.8374], ["O", 0.6235, 0.7974, 0.8459], ["O", 0.391, 0.1747, 0.774], ["O", 0.714, 0.4127, 0.6911], ["O", 0.1669, 0.2467, 0.4888], ["O", 0.6811, 0.7794, 0.9349], ["O", 0.1686, 0.9813, 0.7831], ["O", 0.1194, 0.4436, 0.9054], ["P", 0.6746, 0.9327, 0.8528], ["P", 0.1284, 0.0978, 0.7682], ["O", 0.7248, 0.3569, 0.3975], ["O", 0.2476, 0.6846, 0.9291], ["Sc", 0.9089, 0.3498, 0.5471], ["P", 0.8088, 0.3558, 0.6091], ["P", 0.1181, 0.5543, 0.8139], ["O", 0.1464, 0.586, 0.3732], ["O", 0.6808, 0.2068, 0.6824], ["P", 0.6713, 0.363, 0.5082], ["O", 0.3969, 0.5948, 0.3939], ["O", 0.37, 0.1228, 0.5769], ["P", 0.1792, 0.7782, 0.4422], ["P", 0.1459, 0.3325, 0.7822], ["O", 0.8993, 0.4501, 0.3731], ["O", 0.8808, 0.2658, 0.704], ["O", 0.5707, 0.3961, 0.8679], ["O", 0.6116, 0.6342, 0.9851], ["O", 0.5194, 0.6705, 0.8901], ["Sc", 0.6222, 0.6119, 0.9342], ["Sc", 0.8107, 0.2699, 0.4398], ["O", 0.2364, 0.8197, 0.4086], ["O", 0.3749, 0.9188, 0.7627], ["P", 0.3043, 0.9312, 0.7928], ["O", 0.8183, 0.1126, 0.4685], ["O", 0.0029, 0.0973, 0.758], ["O", 0.0555, 0.5808, 0.7831], ["P", 0.6845, 0.0218, 0.3997], ["O", 0.7868, 0.5241, 0.9546], ["P", 0.9891, 0.8797, 0.926], ["P", 0.5568, 0.3392, 0.6166], ["P", 0.801, 0.474, 0.3996], ["O", 0.2397, 0.6574, 0.4471], ["O", 0.1785, 0.6856, 0.987], ["Sc", 0.1205, 0.6346, 0.8971], ["Sc", 0.4226, 0.5333, 0.5006], ["P", 0.1038, 0.2054, 0.4134], ["O", 0.0714, 0.3931, 0.5293], ["O", 0.1007, 0.1479, 0.3761], ["O", 0.1895, 0.872, 0.4684], ["O", 0.9584, 0.6134, 0.9216], ["O", 0.5931, 0.4156, 0.8043], ["O", 0.6268, 0.7978, 0.49], ["P", 0.9383, 0.1368, 0.9228], ["O", 0.8634, 0.8642, 0.9087], ["Sc", 0.5287, 0.206, 0.5635]]}, "definitions": "The barrier for holes is the channel's valence edge less the insulator's, and that for electrons is the insulator's conduction edge less the channel's. By our own rule, the glass's valence edge passes over one filled level for every 20 anions, which in oxides usually puts it 0.2 to 0.7 eV under the highest, and with nitrogen can put it further. Its conduction edge passes over up to as many empty levels that are spread over fewer than ten atoms.", "run_times": ["r²SCAN and HSE06 on the channel's crystal in our DFT code (8 atoms): 85 s on 16 vCPUs (Intel Xeon).", "melt, quench and vibrations of the glass with PET-MAD, 6 runs (109 atoms): 4,209 to 4,578 s each on 4 vCPUs (AMD EPYC).", "r²SCAN relaxation of the glass in our DFT code, 5 runs (109 atoms): 296 to 672 s each on 16 vCPUs (AMD EPYC, Intel Xeon).", "levels of the glass in our DFT code, once with HSE06 and twice with dielectric-dependent PBE0, 5 runs (109 atoms): 243 to 1,082 s each on 16 vCPUs (AMD EPYC, Intel Xeon).", "r²SCAN relaxation of the glass in our DFT code, with no result: 1,463 s on 16 vCPUs (AMD EPYC).", "melt and quench of the insulator on the channel with PET-MAD, 10 runs (241 atoms): 596 to 1,929 s each on 16 vCPUs (AMD EPYC, Intel Xeon).", "r²SCAN relaxation of the stack in our DFT code, 10 runs (241 atoms): 259 to 585 s each on 16 vCPUs (AMD EPYC, Intel Xeon)."]}